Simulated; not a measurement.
{"fragment": "Ru(dmpd)2", "formula": "RuC14H22", "covered_by": "NH*, 12 in the cell, or 7.5 a nm²", "abbreviations": {"dmpd": "2,4-dimethylpentadienyl, C7H11"}, "face": "Ru(0001)", "about": "Part of a network of reactions for the thermal atomic layer deposition of Ru on itself. The slab was cut from the crystal at rev-vdW-DF2's lattice (a = 2.711, c = 4.276 Å), and is 6.4 Å thick, with its lowest 50% of atoms held. In rev-vdW-DF2's tests of this slab with Cl, CO and an adatom, a finer k-mesh than the energies' moved an energy of adsorption by up to 0.01 eV (0.5%), a wider cell (where the site was the same) by 0.01 eV (0.6%), and more held layers by 0.07 eV (3.3%), where the percentages are of those energies' mean size.", "method": "Plane-wave PAW DFT in our DFT code. rev-vdW-DF2 made the structures and vibrations, from starts that learned potentials proposed, and r²SCAN+rVV10, optB88-vdW and RPBE are single points on those structures. optB88-vdW is close kin to rev-vdW-DF2, so their agreement shows little. RPBE has no dispersion, so it binds large fragments too weakly, to the slab and to each other. A star marks what is adsorbed. Energies are electronic, with no zero-point energy unless they say so. PET-MAD ran with D3 dispersion. The slab is Ru100, with its lowest 50 atoms held, in a cell of 1.59 nm² by 27.5 Å, with a dipole correction. Its k-mesh is 2×2 shifted for structures and 3×3 shifted for energies, which are extrapolated from a Gaussian smearing of 0.2 eV. Each energy had a search for lower electronic states. rev-vdW-DF2's also tested for a magnet, and the other methods have spin only where it found one. In a bond or a structure the slab's atoms are marked (s) and the layer's (l), and z is from the slab's highest atom under the layer alone. Atoms count as bonded within 1.22 times the sum of their covalent radii plus 0.1 Å, and hollows of different stacking aren't told apart. Wavenumbers are with the slab held still, so by the reduced mass the stretch of a bond to one of its atoms is too low, by up to about half where that atom is much the lighter. The layer is held still too, so the stretch of a heavy atom's bond to one of its light atoms can be several times too low. The layer's copies are spectators, and whatever the equation names is added to them. Every structure has that same count, which stay whole on the slab but are arranged anew, and its energy is taken against the layer alone, as its own search arranged it, which needn't be the lowest way. What is added can squeeze the spectators into the rest of a small cell, which can cost more than on a wide face at this coverage. Only a metal atom that is added, bare or in a complex, may bond to spectators, and not if one of its ligands is their like. Any other bond to one counts as another species, and so as another step. Whether such a layer would form, or last at a process's temperature, isn't tested here.", "the_layer_alone_in_rev-vdW-DF2": {"copies_by_their_bonds": {"N to 3 Ru": 12}}, "known_errors": ["Against 9 binding energies of H, O and small molecules on Ru, Rh and Ir, derived from measurements, the mean absolute error was 0.33 eV (29% of the mean size) in rev-vdW-DF2, 0.49 (43%) in r²SCAN+rVV10, 0.33 (29%) in optB88-vdW and 0.29 (25%) in RPBE. In rev-vdW-DF2, all of them were too strong. RPBE's error is mostly that of NH₃ and two alkanes, which it binds too weakly or not at all. In rev-vdW-DF2, 7 differences between them of over 0.2 eV (0.61 on average) were 25% off, and 100% had the right sign. So rev-vdW-DF2 missed our pass mark (0.2 eV and 25%, with differences under 50% off and 85% right in sign). Trends between faces are barely tested. No measured case had a halogen, a precursor or a large ligand, or was on Mo or a compound.", "In all 26 whole reactions that were checked against tabulated enthalpies (of metal halides, carbonyls and RuO₄), all four methods put the way from the gaseous precursor to the film too far uphill, by a mean 1.6 to 1.9 eV a molecule (47% to 57% of the mean size). Their spread doesn't show this error, and how it's shared among the steps is unknown.", "That check is of clean faces. Among spectators only two values were checked, water's binding among O on Ru and CO's barrier to burning among O on Rh (with 0.44 of a layer, against the measured 0.5), and the mean absolute error was 0.18 eV (20% of the mean size) in rev-vdW-DF2, 0.33 (37%) in r²SCAN+rVV10, 0.18 (21%) in optB88-vdW and 0.27 (30%) in RPBE. These are too few for a pass.", "A lower arrangement may exist. A fragment that is no step's reactant has seldom had such a start.", "Of 161 random states and tops on covered faces, a search twice as long from another seed found one lower by over 0.1 eV for 29 (18%), by 1.12 eV at most, and only a higher one for 25. It found one for 1 of the 2 that had none.", "In 14 random cases with no spin in the narrower cells, VASP's r²SCAN+rVV10 gave the saddles' heights over their two ends within 0.008 eV of this program's on average (1.0% of their mean size), and 0.04 eV at worst."], "search": "The learned potential PET-MAD relaxed 56 starts, and then 32 changes to the lowest. The starts brought the free molecule down onto the layer or into a hole in it, or took its poses from the clean face, so a lower form may lie behind a barrier. One more had DFT's state on the clean face, held while the spectators settled. Another learned potential relaxed the lowest again. DFT relaxed 6 of the proposed structures.", "reaction": "Ru(dmpd)2(g) → Ru(dmpd)2*", "its_energy_eV": {"covered": {"rev-vdW-DF2": -0.26, "r²SCAN+rVV10": -0.54, "optB88-vdW": -0.46, "RPBE": 1.38, "range": "1.92 eV, 291% of their mean size (0.28 eV without RPBE)", "signs": "differ, but only by RPBE's"}, "clean": {"rev-vdW-DF2": -1.45, "r²SCAN+rVV10": -1.95, "optB88-vdW": -1.42, "RPBE": 0.96}}, "rise_from_the_clean_face_eV": {"rev-vdW-DF2": 1.19, "r²SCAN+rVV10": 1.41, "optB88-vdW": 0.95, "RPBE": 0.42, "range": "0.99 eV, 100% of their mean size (0.46 eV without RPBE)", "signs": "agree"}, "in_rev-vdW-DF2": {"bonded": "no bond to the slab", "bonded_on_the_clean_face": "C to 1 Ru (×2); C to 3 Ru", "bonds_to_the_slab_Å": "none, and the nearest contact is 2.43 Å", "own_bonds_Å": {"Ru1–C2": 2.26, "Ru1–C5": 2.22, "C2–C5": 1.41, "C5–C6": 1.5, "Ru1–C10": 2.23, "C5–C10": 1.43, "Ru1–C12": 2.21, "C10–C12": 1.44, "Ru1–C13": 2.21, "C12–C13": 1.42, "C12–C16": 1.51, "Ru1–C20": 2.21, "Ru1–C23": 2.21, "C20–C23": 1.44, "C23–C24": 1.5, "Ru1–C28": 2.15, "C23–C28": 1.42, "Ru1–C30": 2.13, "C28–C30": 1.48, "Ru1–C31": 2.19, "C30–C31": 1.42, "C30–C34": 1.5}, "bader_charge_e": -0.06, "bader_charges_e": {"Ru1": 0.72, "C2": -0.14, "C5": -0.04, "C6": 0.02, "C10": -0.12, "C12": -0.06, "C13": -0.14, "C16": 0.02, "C20": -0.15, "C23": -0.06, "C24": 0.04, "C28": -0.13, "C30": -0.07, "C31": -0.11, "C34": 0.04}, "work_function_eV": {"the_layer_alone": 3.21, "with_it": 3.21}, "wavenumbers_cm-1": "27 30 40 46 54 57 76 119 145 151 163 175 201 211 221 228 242 248 275 301 305 322 332 351 375 393 399 412 425 439 444 505 536 541 567 582 590 708 743 776 798 805 838 844 845 851 874 877 887 895 922 959 965 966 981 991 994 1008 1013 1016 1019 1029 1043 1172 1181 1260 1272 1323 1329 1339 1345 1349 1355 1360 1374 1405 1414 1421 1427 1428 1435 1436 1439 1448 1451 1456 1463 1472 1476 2888 2897 2921 2924 2933 2961 2967 2974 2975 2987 2993 3003 3007 3016 3019 3023 3027 3029 3041 3046 3067 3121", "to_the_nearest_spectators_Å": ["H14–H(l) 2.36", "H8–H(l) 2.38", "H32–H(l) 2.44"], "structure_Å": "Ru1 0.00 0.00 4.76; C2 1.08 0.90 2.99; H3 0.99 0.17 2.17; H4 2.09 1.31 3.09; C5 0.01 1.74 3.37; C6 0.27 3.18 3.74; H7 -0.52 3.60 4.38; H8 0.35 3.77 2.81; H9 1.23 3.27 4.27; C10 -1.32 1.22 3.44; H11 -2.09 1.92 3.78; C12 -1.73 -0.15 3.38; C13 -0.84 -1.24 3.14; H14 -1.25 -2.24 3.35; H15 -0.11 -1.24 2.32; C16 -3.16 -0.45 3.75; H17 -3.62 0.35 4.36; H18 -3.24 -1.40 4.30; H19 -3.74 -0.53 2.81; C20 -1.31 -0.11 6.54; H21 -1.32 -1.11 6.96; H22 -2.31 0.33 6.45; C23 -0.24 0.82 6.79; C24 -0.52 2.26 7.14; H25 -0.64 2.37 8.23; H26 -1.45 2.61 6.67; H27 0.30 2.92 6.82; C28 1.08 0.36 6.57; H29 1.94 1.05 6.64; C30 1.21 -1.05 6.16; C31 1.83 -1.20 4.89; H32 1.85 -2.20 4.44; H33 2.66 -0.55 4.60; C34 0.86 -2.23 7.02; H35 0.46 -3.06 6.42; H36 0.14 -1.99 7.82; H37 1.78 -2.59 7.52; H(l) -3.19 -2.98 2.22; H(l) -1.94 3.91 2.16; H(l) 2.03 -3.12 2.18"}, "notes": ["Ru(dmpd)2* is bound differently on the clean face (C to 1 Ru (×2); C to 3 Ru), so the two faces' values are of unlike states."], "run_times": ["a search for a fragment's layers with the learned potential PET-MAD (162 atoms): 2,599 s on 16 vCPUs (AMD EPYC).", "anneals by molecular dynamics, and relaxations with a learned potential, and not DFT (124 atoms): 93 s on one shared H100.", "relaxations with a learned potential, and not DFT, 2 runs (124 to 161 atoms): 1 to 2 s each on one shared H100.", "rev-vdW-DF2 relaxation of a slab in our DFT code, 10 runs (124 to 161 atoms): 105 to 5,271 s each on 16 vCPUs (AMD EPYC, Intel Xeon).", "rev-vdW-DF2 single point on a slab in our DFT code, with a search for lower electronic states, 3 runs (124 atoms): 66 to 900 s each on 16 vCPUs (AMD EPYC).", "a search for a fragment's poses with the learned potential PET-MAD (137 atoms): 585 s on 16 vCPUs (AMD EPYC).", "a search for a fragment's poses among spectators with the learned potential PET-MAD (161 atoms): 506 s on 16 vCPUs (AMD EPYC).", "a search for spectators' places around a held fragment with the learned potential PET-MAD (161 atoms): 98 s on 16 vCPUs (AMD EPYC).", "r²SCAN+rVV10 single point on a slab in our DFT code, with a search for lower electronic states, 2 runs (124 to 161 atoms): 358 to 3,446 s each on 16 vCPUs (AMD EPYC, Intel Xeon).", "optB88-vdW single point on a slab in our DFT code, with a search for lower electronic states, 2 runs (124 to 161 atoms): 111 to 133 s each on 16 vCPUs (AMD EPYC).", "RPBE single point on a slab in our DFT code, with a search for lower electronic states, 2 runs (124 to 161 atoms): 78 to 119 s each on 16 vCPUs (AMD EPYC).", "a run of our DFT code that needed more memory (161 atoms): 399 s on 16 vCPUs (AMD EPYC).", "rev-vdW-DF2 single point on a slab in our DFT code, with a search for lower electronic states (161 atoms): 672 s on 32 vCPUs (AMD EPYC).", "rev-vdW-DF2 force constants of an adsorbate by finite differences in our DFT code, 7 runs (161 atoms): 1,201 to 3,323 s each on 16 vCPUs (AMD EPYC, Intel Xeon)."]}